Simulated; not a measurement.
{"material": "amorphous Si₁O₁.₂₂N₀.₅₂ on InAlAs₂", "family": "amorphous insulators on silicon, germanium and other cubic channels", "design": {"channel": "InAlAs2", "host": "Si", "guest": null, "share": 0.2, "nitrogen": 0.3}, "what": "one periodic stack of amorphous Si₁O₁.₂₂N₀.₅₂ and InAlAs₂(001), with two interfaces", "formula": "Al24In24As40N36O82Si62", "method": "A stack is periodic, with two abrupt interfaces on InAlAs₂(001), and has no native oxide, interlayer, hydrogen or fixed charge. Both of the channel's faces end in Al and In. The insulator has just enough extra anions to take the electrons of the faces' cut bonds. The channel is an unstrained, ordered cell of eight atoms, and not a random alloy. The insulator was melted and quenched between the faces by the learned potential PET-MAD, with every mass set to 25 u, under restraints that keep the channel whole, its back bonds free of anions, the anions apart and the film unpolarised. Then r²SCAN relaxed it for up to about eight steps at one k-point, with the channel's inner planes held, and lined up the two sides by the potentials at their atoms. The insulator's edges are medians over 6 cells of the glass alone, which PET-MAD quenched and r²SCAN relaxed. They are from PBE0 with 1/ε∞ of exact exchange, in one snapshot of PET-MAD's zero-point and 300 K vibrations. The channel's edges are HSE06's at r²SCAN's lattice, with the valence edge raised as spin–orbit coupling raises r²SCAN's. The code is our DFT code, but for the channel's lattice and spin–orbit shift and the glass's ε∞, which are VASP's.", "check_against_measurements": {"summary": "This method failed its check, against internal photoemission from one group on 12 channels and photoemission from seven groups on silicon. Between channels, a change in the insulator's conduction edge over the channel's valence edge was 0.68 eV off (root mean square), where 0.5 was allowed and predicting no change gives 0.70. A change of insulator was 0.69 eV off for electrons, against 0.64, and 0.87 for holes, against 0.92. Without silica, both were about twice as far off as predicting no change. Against internal photoemission, the conduction edges of insulators other than silica lay 0.5 eV too low on silicon, on average, and 0.5 eV too high on germanium. Barriers for holes were 0.7 eV too high on average, and Al₂O₃'s and HfO₂'s on silicon 0.9 to 2.3 eV too high. Nine of the alloy channels weren't compared, SiGe among them. The channel's gap, which the barrier for electrons subtracts, is unchecked, as are the density, the permittivity and the bonds.", "properties": {}}, "caveats": ["The potential feels no long-range field, and it sets where the ions near the interface end up, and so the interface's dipole. Melting eight pairs again in r²SCAN moved their mean barriers by up to 0.7 eV, and the standard errors leave that out.", "A stack has a gap if r²SCAN gives it over 0.3 eV at its one k-point. The others are averaged in, and the mean is unsound if they are the majority.", "By our own rule, a cell is partly crystallised if its cations' strongest Bragg peak is over half a perfect crystal's. Glassy ones have 0.15 to 0.4 of it, and some lie between.", "The hybrid's gaps of these glasses can miss those of real films by about 2 eV either way. Silica's is 9.9 eV against a measured 8.9 (Afanas'ev and Stesmans, 2000)."], "this_stack": {"electron_barrier_ev": 2.75, "hole_barrier_ev": 2.465, "r2scan_gap_at_one_k_point_ev": 0.557}, "mean_of_all_stacks": {"electron_barrier_ev": 2.611, "hole_barrier_ev": 2.604, "percent_with_a_gap": 90.0}, "partly_crystallised": false, "strongest_bragg_peak_of_the_cations": 0.191, "mean_atom_of_the_channel_faces": {"bonds_to_insulator_anions": 2.125, "bonds_to_insulator_cations": 0.312, "bonds_along_the_face": 0.0, "share_with_under_four_bonds": 0.062}, "largest_force_left_ev_angstrom": 1.146, "quench_ps": 13.8, "structure_from_learned_potential": {"lattice_angstrom": [[11.771, 0.0, 0.0], [0.0, 11.771, 0.0], [0.0, 0.0, 33.98]], "sites_fractional": [["Al", 0.0023, 0.0224, 0.4266], ["In", 0.2092, 0.2243, 0.4157], ["Al", 0.9825, 0.4842, 0.4384], ["In", 0.2428, 0.7763, 0.4447], ["Al", 0.4229, 0.0564, 0.4395], ["In", 0.7718, 0.2847, 0.4287], ["Al", 0.5186, 0.5227, 0.4246], ["In", 0.6957, 0.7123, 0.4389], ["As", 0.1078, 0.3961, 0.3855], ["As", 0.3742, 0.1293, 0.3766], ["As", 0.1097, 0.8712, 0.3912], ["As", 0.3811, 0.6441, 0.3926], ["As", 0.6066, 0.3711, 0.3878], ["As", 0.8652, 0.1241, 0.3839], ["As", 0.5959, 0.877, 0.3968], ["As", 0.8742, 0.6259, 0.397], ["Al", 0.9957, 0.2513, 0.3467], ["In", 0.2386, 0.9854, 0.3434], ["Al", 0.9932, 0.7449, 0.3488], ["In", 0.2584, 0.509, 0.347], ["Al", 0.5014, 0.2509, 0.3423], ["In", 0.735, 0.9823, 0.3477], ["Al", 0.5036, 0.7533, 0.3478], ["In", 0.7518, 0.5033, 0.3468], ["As", 0.1142, 0.125, 0.3031], ["As", 0.3858, 0.375, 0.3031], ["As", 0.1142, 0.625, 0.3031], ["As", 0.3858, 0.875, 0.3031], ["As", 0.6142, 0.125, 0.3031], ["As", 0.8858, 0.375, 0.3031], ["As", 0.6142, 0.625, 0.3031], ["As", 0.8858, 0.875, 0.3031], ["Al", 0.0, 0.0, 0.2598], ["In", 0.25, 0.25, 0.2598], ["Al", 0.0, 0.5, 0.2598], ["In", 0.25, 0.75, 0.2598], ["Al", 0.5, 0.0, 0.2598], ["In", 0.75, 0.25, 0.2598], ["Al", 0.5, 0.5, 0.2598], ["In", 0.75, 0.75, 0.2598], ["As", 0.1142, 0.375, 0.2165], ["As", 0.3858, 0.125, 0.2165], ["As", 0.1142, 0.875, 0.2165], ["As", 0.3858, 0.625, 0.2165], ["As", 0.6142, 0.375, 0.2165], ["As", 0.8858, 0.125, 0.2165], ["As", 0.6142, 0.875, 0.2165], ["As", 0.8858, 0.625, 0.2165], ["Al", 0.0, 0.25, 0.1732], ["In", 0.25, 0.0, 0.1732], ["Al", 0.0, 0.75, 0.1732], ["In", 0.25, 0.5, 0.1732], ["Al", 0.5, 0.25, 0.1732], ["In", 0.75, 0.0, 0.1732], ["Al", 0.5, 0.75, 0.1732], ["In", 0.75, 0.5, 0.1732], ["As", 0.1142, 0.125, 0.1299], ["As", 0.3858, 0.375, 0.1299], ["As", 0.1142, 0.625, 0.1299], ["As", 0.3858, 0.875, 0.1299], ["As", 0.6142, 0.125, 0.1299], ["As", 0.8858, 0.375, 0.1299], ["As", 0.6142, 0.625, 0.1299], ["As", 0.8858, 0.875, 0.1299], ["Al", 0.0021, 0.0011, 0.0889], ["In", 0.2581, 0.245, 0.0858], ["Al", 0.9993, 0.5034, 0.0875], ["In", 0.2544, 0.755, 0.0831], ["Al", 0.5069, 0.9917, 0.085], ["In", 0.7399, 0.2582, 0.09], ["Al", 0.5023, 0.4991, 0.0859], ["In", 0.7448, 0.7559, 0.0836], ["As", 0.1181, 0.38, 0.0454], ["As", 0.3908, 0.1148, 0.0426], ["As", 0.1179, 0.8931, 0.0436], ["As", 0.4052, 0.6294, 0.0419], ["As", 0.6162, 0.3743, 0.0415], ["As", 0.8917, 0.1436, 0.0543], ["As", 0.615, 0.8753, 0.0368], ["As", 0.8932, 0.6287, 0.0418], ["Al", 0.9922, 0.2618, 0.0061], ["In", 0.2132, 0.0538, 0.996], ["Al", 0.0265, 0.7492, 0.0011], ["In", 0.2316, 0.536, 0.0091], ["Al", 0.5345, 0.2168, 0.0012], ["In", 0.7735, 0.0116, 0.0112], ["Al", 0.4444, 0.7109, 0.9717], ["In", 0.7759, 0.4803, 0.0017], ["Si", 0.7178, 0.1046, 0.9384], ["Si", 0.1257, 0.8529, 0.6206], ["O", 0.2581, 0.6929, 0.7065], ["O", 0.3118, 0.1766, 0.6141], ["N", 0.9975, 0.0866, 0.7482], ["N", 0.7066, 0.6111, 0.612], ["N", 0.8382, 0.9635, 0.5388], ["N", 0.2395, 0.3574, 0.8354], ["N", 0.0593, 0.1446, 0.9822], ["O", 0.913, 0.9831, 0.8208], ["Si", 0.572, 0.6657, 0.6026], ["N", 0.6271, 0.5591, 0.8094], ["O", 0.016, 0.4475, 0.9127], ["Si", 0.9301, 0.0303, 0.5074], ["Si", 0.4105, 0.1086, 0.6373], ["Si", 0.5897, 0.2018, 0.5063], ["O", 0.244, 0.9735, 0.869], ["O", 0.6493, 0.861, 0.5021], ["Si", 0.3578, 0.1596, 0.4992], ["O", 0.6545, 0.1528, 0.979], ["O", 0.3378, 0.6277, 0.9454], ["O", 0.0783, 0.8186, 0.7231], ["Si", 0.1871, 0.5841, 0.7239], ["Si", 0.2589, 0.8271, 0.8752], ["O", 0.0478, 0.5601, 0.4745], ["Si", 0.8088, 0.674, 0.6444], ["Si", 0.156, 0.5838, 0.5031], ["O", 0.374, 0.2735, 0.8936], ["Si", 0.8844, 0.0265, 0.7749], ["Si", 0.7, 0.9707, 0.5325], ["O", 0.003, 0.831, 0.5559], ["N", 0.0805, 0.5291, 0.6923], ["O", 0.3201, 0.5255, 0.7892], ["Si", 0.9372, 0.5662, 0.6901], ["Si", 0.3693, 0.4435, 0.7541], ["Si", 0.9236, 0.3466, 0.9242], ["N", 0.7884, 0.7601, 0.8341], ["O", 0.3516, 0.0449, 0.5266], ["O", 0.967, 0.2191, 0.9146], ["N", 0.7021, 0.2904, 0.6783], ["O", 0.206, 0.3532, 0.6503], ["N", 0.6095, 0.9228, 0.5681], ["Si", 0.2605, 0.304, 0.6097], ["Si", 0.1837, 0.3343, 0.531], ["Si", 0.5581, 0.8194, 0.5368], ["O", 0.1654, 0.0058, 0.8007], ["O", 0.8701, 0.2688, 0.737], ["Si", 0.9801, 0.1996, 0.7153], ["Si", 0.0315, 0.5014, 0.868], ["O", 0.93, 0.5935, 0.8635], ["N", 0.9136, 0.3557, 0.4544], ["N", 0.0045, 0.7629, 0.8018], ["Si", 0.5884, 0.2998, 0.6521], ["Si", 0.765, 0.8734, 0.6609], ["Si", 0.9452, 0.9772, 0.5763], ["Si", 0.7722, 0.3578, 0.7111], ["O", 0.3923, 0.3135, 0.7681], ["Si", 0.1257, 0.6827, 0.8146], ["O", 0.5775, 0.692, 0.5547], ["O", 0.6744, 0.0971, 0.5147], ["O", 0.7009, 0.5155, 0.9503], ["N", 0.4885, 0.1583, 0.4748], ["Si", 0.5619, 0.9169, 0.6149], ["Si", 0.6267, 0.4907, 0.7634], ["O", 0.6482, 0.9875, 0.9259], ["O", 0.8559, 0.9634, 0.6785], ["O", 0.0107, 0.3818, 0.8433], ["N", 0.1763, 0.7984, 0.9143], ["Si", 0.7782, 0.5677, 0.5715], ["Si", 0.1093, 0.288, 0.8379], ["N", 0.0541, 0.005, 0.9149], ["O", 0.4753, 0.3849, 0.6651], ["Si", 0.4788, 0.8682, 0.8417], ["N", 0.3734, 0.3831, 0.591], ["O", 0.6949, 0.7455, 0.7653], ["O", 0.3366, 0.8179, 0.9735], ["Si", 0.2426, 0.7285, 0.9543], ["N", 0.2614, 0.4572, 0.7208], ["Si", 0.2988, 0.2425, 0.8564], ["O", 0.5787, 0.7066, 0.9525], ["N", 0.6154, 0.5549, 0.4647], ["Si", 0.0146, 0.6909, 0.5736], ["O", 0.9797, 0.8271, 0.9606], ["Si", 0.9784, 0.1044, 0.9437], ["O", 0.898, 0.16, 0.4936], ["Si", 0.6674, 0.705, 0.81], ["O", 0.4607, 0.0829, 0.903], ["O", 0.9563, 0.8072, 0.8842], ["Si", 0.3284, 0.0439, 0.7223], ["Si", 0.2863, 0.0139, 0.8234], ["N", 0.8447, 0.065, 0.9545], ["Si", 0.1544, 0.398, 0.6916], ["O", 0.0822, 0.2227, 0.7975], ["O", 0.57, 0.967, 0.8523], ["O", 0.3881, 0.9214, 0.459], ["O", 0.4439, 0.2432, 0.963], ["O", 0.7757, 0.6938, 0.9119], ["Si", 0.4766, 0.4387, 0.6207], ["O", 0.6074, 0.3771, 0.8599], ["O", 0.8272, 0.8034, 0.624], ["O", 0.2854, 0.1234, 0.4603], ["O", 0.4383, 0.0883, 0.7491], ["O", 0.4258, 0.8305, 0.5268], ["Si", 0.9911, 0.2432, 0.4717], ["N", 0.3187, 0.2835, 0.5202], ["O", 0.2157, 0.7753, 0.8336], ["N", 0.1236, 0.6756, 0.5404], ["Si", 0.6227, 0.461, 0.5034], ["O", 0.6939, 0.5627, 0.7295], ["O", 0.4145, 0.5034, 0.8537], ["Si", 0.5561, 0.5055, 0.8523], ["O", 0.5239, 0.2401, 0.5466], ["Si", 0.9313, 0.0372, 0.6466], ["Si", 0.3603, 0.183, 0.7724], ["Si", 0.2851, 0.4931, 0.8342], ["Si", 0.3867, 0.1753, 0.9279], ["N", 0.0587, 0.1598, 0.4381], ["O", 0.4463, 0.9888, 0.618], ["N", 0.2082, 0.8701, 0.4999], ["Si", 0.7168, 0.2947, 0.8698], ["O", 0.9046, 0.3522, 0.9729], ["N", 0.1536, 0.5663, 0.8471], ["N", 0.2664, 0.1018, 0.9375], ["O", 0.0776, 0.2964, 0.7114], ["N", 0.7029, 0.3645, 0.7581], ["Si", 0.8884, 0.8464, 0.8096], ["O", 0.8549, 0.8929, 0.7634], ["Si", 0.3403, 0.921, 0.5053], ["N", 0.0274, 0.9577, 0.6205], ["N", 0.6794, 0.1684, 0.8925], ["Si", 0.207, 0.8212, 0.7045], ["O", 0.0868, 0.2851, 0.5032], ["N", 0.1428, 0.6666, 0.9827], ["Si", 0.8598, 0.7097, 0.8754], ["O", 0.498, 0.4477, 0.5247], ["O", 0.5341, 0.7826, 0.6231], ["O", 0.3971, 0.8182, 0.8773], ["N", 0.9093, 0.6, 0.5732], ["O", 0.5269, 0.1783, 0.6428], ["O", 0.3491, 0.0758, 0.678], ["N", 0.2398, 0.1408, 0.7459], ["O", 0.194, 0.4682, 0.5253], ["O", 0.4775, 0.5743, 0.6149], ["O", 0.8074, 0.3605, 0.8983], ["Si", 0.1746, 0.074, 0.9012], ["O", 0.5497, 0.7675, 0.8226], ["O", 0.655, 0.3231, 0.4908], ["Si", 0.0378, 0.859, 0.9194], ["O", 0.8666, 0.4485, 0.6959], ["O", 0.95, 0.9556, 0.4682], ["N", 0.905, 0.6578, 0.7302], ["N", 0.7355, 0.747, 0.684], ["O", 0.0659, 0.725, 0.6174], ["O", 0.9645, 0.1509, 0.6716], ["O", 0.7794, 0.2731, 0.8264], ["O", 0.3835, 0.9233, 0.8119], ["O", 0.2877, 0.9133, 0.7271], ["O", 0.1608, 0.3039, 0.577], ["O", 0.777, 0.1156, 0.7748], ["O", 0.2034, 0.861, 0.6594], ["O", 0.4977, 0.4858, 0.7461], ["N", 0.1276, 0.6342, 0.7662], ["O", 0.0276, 0.0404, 0.5423], ["Si", 0.4292, 0.3433, 0.5465], ["Si", 0.1221, 0.1107, 0.7728], ["Si", 0.1453, 0.82, 0.54], ["O", 0.2052, 0.8646, 0.581], ["Si", 0.7584, 0.6863, 0.7283], ["Si", 0.0169, 0.7252, 0.7527], ["O", 0.2588, 0.6292, 0.4761], ["O", 0.6556, 0.9483, 0.648], ["O", 0.5979, 0.3756, 0.6098], ["O", 0.8626, 0.0633, 0.6059], ["Si", 0.774, 0.2545, 0.7793], ["N", 0.3469, 0.1469, 0.8215], ["Si", 0.5862, 0.051, 0.8893], ["N", 0.1658, 0.1863, 0.8695], ["O", 0.5959, 0.5912, 0.8863], ["O", 0.7174, 0.5008, 0.5366], ["Si", 0.6611, 0.6261, 0.9272]]}, "structure_after_r2scan": {"lattice_angstrom": [[11.771, 0.0, 0.0], [0.0, 11.771, 0.0], [0.0, 0.0, 33.98]], "sites_fractional": [["Al", 0.0661, 0.0043, 0.4415], ["In", 0.2011, 0.228, 0.4166], ["Al", 0.9644, 0.4781, 0.4383], ["In", 0.2368, 0.7401, 0.443], ["Al", 0.4538, 0.0067, 0.4328], ["In", 0.7477, 0.2882, 0.4291], ["Al", 0.5103, 0.5108, 0.4244], ["In", 0.6859, 0.7018, 0.4449], ["As", 0.1033, 0.3995, 0.3871], ["As", 0.3675, 0.1243, 0.3815], ["As", 0.1157, 0.8604, 0.3922], ["As", 0.3844, 0.6411, 0.3922], ["As", 0.5959, 0.3681, 0.3839], ["As", 0.8872, 0.1492, 0.3897], ["As", 0.6033, 0.8762, 0.3986], ["As", 0.8626, 0.6252, 0.3979], ["Al", 0.0039, 0.26, 0.3437], ["In", 0.2384, 0.9844, 0.3437], ["Al", 0.9887, 0.7441, 0.349], ["In", 0.2585, 0.5082, 0.3465], ["Al", 0.4894, 0.2404, 0.3419], ["In", 0.7507, 0.9904, 0.3514], ["Al", 0.5028, 0.7559, 0.3472], ["In", 0.7482, 0.5017, 0.3464], ["As", 0.1142, 0.125, 0.3031], ["As", 0.3858, 0.375, 0.3031], ["As", 0.1142, 0.625, 0.3031], ["As", 0.3858, 0.875, 0.3031], ["As", 0.6142, 0.125, 0.3031], ["As", 0.8858, 0.375, 0.3031], ["As", 0.6142, 0.625, 0.3031], ["As", 0.8858, 0.875, 0.3031], ["Al", 0.0, 0.0, 0.2598], ["In", 0.25, 0.25, 0.2598], ["Al", 0.0, 0.5, 0.2598], ["In", 0.25, 0.75, 0.2598], ["Al", 0.5, 0.0, 0.2598], ["In", 0.75, 0.25, 0.2598], ["Al", 0.5, 0.5, 0.2598], ["In", 0.75, 0.75, 0.2598], ["As", 0.1142, 0.375, 0.2165], ["As", 0.3858, 0.125, 0.2165], ["As", 0.1142, 0.875, 0.2165], ["As", 0.3858, 0.625, 0.2165], ["As", 0.6142, 0.375, 0.2165], ["As", 0.8858, 0.125, 0.2165], ["As", 0.6142, 0.875, 0.2165], ["As", 0.8858, 0.625, 0.2165], ["Al", 0.0, 0.25, 0.1732], ["In", 0.25, 0.0, 0.1732], ["Al", 0.0, 0.75, 0.1732], ["In", 0.25, 0.5, 0.1732], ["Al", 0.5, 0.25, 0.1732], ["In", 0.75, 0.0, 0.1732], ["Al", 0.5, 0.75, 0.1732], ["In", 0.75, 0.5, 0.1732], ["As", 0.1142, 0.125, 0.1299], ["As", 0.3858, 0.375, 0.1299], ["As", 0.1142, 0.625, 0.1299], ["As", 0.3858, 0.875, 0.1299], ["As", 0.6142, 0.125, 0.1299], ["As", 0.8858, 0.375, 0.1299], ["As", 0.6142, 0.625, 0.1299], ["As", 0.8858, 0.875, 0.1299], ["Al", 0.0024, 0.9995, 0.0883], ["In", 0.2577, 0.2438, 0.0853], ["Al", 0.0002, 0.4999, 0.0863], ["In", 0.2537, 0.7537, 0.083], ["Al", 0.5059, 0.9907, 0.0847], ["In", 0.7384, 0.2587, 0.0896], ["Al", 0.5024, 0.4972, 0.0849], ["In", 0.7442, 0.7544, 0.0838], ["As", 0.1142, 0.3709, 0.0435], ["As", 0.3823, 0.1075, 0.0418], ["As", 0.112, 0.884, 0.0425], ["As", 0.4037, 0.6293, 0.0417], ["As", 0.6074, 0.3637, 0.0398], ["As", 0.8882, 0.1404, 0.0544], ["As", 0.6102, 0.8685, 0.037], ["As", 0.8844, 0.6195, 0.0415], ["Al", 0.9866, 0.2495, 0.0038], ["In", 0.2049, 0.0415, 0.9946], ["Al", 0.0169, 0.7366, 0.001], ["In", 0.2328, 0.526, 0.0084], ["Al", 0.5246, 0.2038, 0.9986], ["In", 0.7671, 0.0068, 0.0127], ["Al", 0.433, 0.695, 0.9695], ["In", 0.7696, 0.4674, 0.0008], ["Si", 0.7071, 0.0827, 0.9377], ["Si", 0.1069, 0.8283, 0.6186], ["O", 0.2404, 0.6623, 0.7039], ["O", 0.2895, 0.1456, 0.6119], ["N", 0.9795, 0.0591, 0.7466], ["N", 0.6889, 0.5817, 0.6094], ["N", 0.8196, 0.9459, 0.5356], ["N", 0.2252, 0.3309, 0.8328], ["N", 0.0507, 0.1299, 0.9803], ["O", 0.897, 0.956, 0.8191], ["Si", 0.5539, 0.6348, 0.5994], ["N", 0.6109, 0.5322, 0.8076], ["O", 0.0039, 0.4251, 0.9102], ["Si", 0.9148, 0.0214, 0.5087], ["Si", 0.3889, 0.0776, 0.6349], ["Si", 0.5593, 0.1702, 0.5005], ["O", 0.2302, 0.9482, 0.8672], ["O", 0.6355, 0.8268, 0.4991], ["Si", 0.3212, 0.1263, 0.4915], ["O", 0.6446, 0.1359, 0.9779], ["O", 0.3239, 0.6063, 0.9468], ["O", 0.0603, 0.7882, 0.72], ["Si", 0.169, 0.5542, 0.7216], ["Si", 0.2432, 0.8014, 0.8732], ["O", 0.0336, 0.5567, 0.4724], ["Si", 0.7884, 0.6453, 0.6425], ["Si", 0.1407, 0.5614, 0.5024], ["O", 0.3637, 0.2464, 0.8899], ["Si", 0.8669, 0.9993, 0.7734], ["Si", 0.6816, 0.9447, 0.5287], ["O", 0.9856, 0.8104, 0.5529], ["N", 0.0612, 0.499, 0.6903], ["O", 0.3041, 0.4973, 0.7859], ["Si", 0.918, 0.5358, 0.6885], ["Si", 0.3521, 0.414, 0.751], ["Si", 0.9109, 0.3255, 0.9224], ["N", 0.7739, 0.733, 0.8324], ["O", 0.3272, 0.0188, 0.5219], ["O", 0.9547, 0.1983, 0.9129], ["N", 0.6778, 0.2647, 0.6768], ["O", 0.184, 0.3246, 0.6463], ["N", 0.593, 0.8942, 0.5644], ["Si", 0.2386, 0.2725, 0.6061], ["Si", 0.1626, 0.3043, 0.5267], ["Si", 0.5416, 0.7892, 0.5341], ["O", 0.1498, 0.9783, 0.799], ["O", 0.8509, 0.2406, 0.7347], ["Si", 0.9614, 0.1713, 0.7136], ["Si", 0.0185, 0.4764, 0.8652], ["O", 0.9172, 0.5691, 0.861], ["N", 0.8939, 0.3513, 0.4558], ["N", 0.9887, 0.7365, 0.7991], ["Si", 0.5645, 0.2716, 0.6504], ["Si", 0.7444, 0.8433, 0.6589], ["Si", 0.925, 0.9531, 0.5757], ["Si", 0.7511, 0.3298, 0.7093], ["O", 0.3751, 0.2836, 0.7646], ["Si", 0.1101, 0.6564, 0.8121], ["O", 0.5601, 0.662, 0.5515], ["O", 0.6448, 0.0632, 0.5066], ["O", 0.6857, 0.4924, 0.9501], ["N", 0.4553, 0.1268, 0.4689], ["Si", 0.5438, 0.8882, 0.6116], ["Si", 0.609, 0.463, 0.7618], ["O", 0.6381, 0.9646, 0.926], ["O", 0.8349, 0.9318, 0.6775], ["O", 0.9971, 0.3564, 0.8409], ["N", 0.1612, 0.7742, 0.9127], ["Si", 0.7613, 0.5387, 0.5689], ["Si", 0.0953, 0.2616, 0.8357], ["N", 0.0416, 0.9833, 0.9142], ["O", 0.4507, 0.3581, 0.6616], ["Si", 0.4646, 0.8416, 0.8406], ["N", 0.3511, 0.3509, 0.5866], ["O", 0.6785, 0.7178, 0.7636], ["O", 0.3273, 0.8028, 0.9694], ["Si", 0.2301, 0.7116, 0.9534], ["N", 0.2429, 0.4272, 0.718], ["Si", 0.2858, 0.2158, 0.8534], ["O", 0.5657, 0.6848, 0.9497], ["N", 0.6041, 0.5328, 0.4654], ["Si", 0.9958, 0.6688, 0.5707], ["O", 0.9673, 0.808, 0.9597], ["Si", 0.9678, 0.0853, 0.9428], ["O", 0.8748, 0.1459, 0.4921], ["Si", 0.6521, 0.6779, 0.8085], ["O", 0.4499, 0.0563, 0.9023], ["O", 0.9413, 0.783, 0.8831], ["Si", 0.309, 0.0125, 0.7197], ["Si", 0.2715, 0.9864, 0.8213], ["N", 0.8345, 0.0476, 0.9547], ["Si", 0.1359, 0.3686, 0.6886], ["O", 0.0665, 0.1951, 0.7956], ["O", 0.5571, 0.9386, 0.8522], ["O", 0.3724, 0.8995, 0.4554], ["O", 0.4337, 0.2226, 0.96], ["O", 0.763, 0.6659, 0.9102], ["Si", 0.4547, 0.4073, 0.6166], ["O", 0.5936, 0.3501, 0.8582], ["O", 0.8068, 0.7742, 0.6217], ["O", 0.2157, 0.0964, 0.4603], ["O", 0.4201, 0.0583, 0.7454], ["O", 0.411, 0.8048, 0.5226], ["Si", 0.962, 0.231, 0.4688], ["N", 0.2963, 0.2559, 0.5135], ["O", 0.1986, 0.7502, 0.8316], ["N", 0.11, 0.6528, 0.5397], ["Si", 0.6032, 0.4328, 0.5022], ["O", 0.6766, 0.534, 0.7278], ["O", 0.4005, 0.4758, 0.8509], ["Si", 0.5419, 0.4782, 0.8506], ["O", 0.4998, 0.2075, 0.5416], ["Si", 0.9087, 0.0073, 0.6459], ["Si", 0.343, 0.1533, 0.7691], ["Si", 0.2709, 0.4663, 0.8312], ["Si", 0.3763, 0.1521, 0.9254], ["N", 0.0101, 0.1462, 0.4276], ["O", 0.4289, 0.9611, 0.6139], ["N", 0.1925, 0.8421, 0.4966], ["Si", 0.7041, 0.2695, 0.8685], ["O", 0.8955, 0.3364, 0.9711], ["N", 0.1403, 0.5401, 0.8442], ["N", 0.2553, 0.0804, 0.9354], ["O", 0.0598, 0.2667, 0.7086], ["N", 0.6854, 0.3365, 0.7568], ["Si", 0.8726, 0.8194, 0.8077], ["O", 0.8371, 0.8661, 0.7618], ["Si", 0.3243, 0.8945, 0.5014], ["N", 0.0072, 0.9318, 0.6195], ["N", 0.6681, 0.1431, 0.8913], ["Si", 0.1896, 0.7907, 0.702], ["O", 0.0722, 0.2504, 0.4963], ["N", 0.1345, 0.6548, 0.9844], ["Si", 0.8465, 0.6843, 0.8738], ["O", 0.4775, 0.4177, 0.5222], ["O", 0.5158, 0.7532, 0.619], ["O", 0.3813, 0.7904, 0.8756], ["N", 0.8902, 0.5785, 0.5679], ["O", 0.5026, 0.1495, 0.6422], ["O", 0.3271, 0.0387, 0.6748], ["N", 0.2216, 0.1104, 0.7432], ["O", 0.1603, 0.4387, 0.5228], ["O", 0.4587, 0.5429, 0.6102], ["O", 0.7937, 0.3377, 0.8968], ["Si", 0.1623, 0.0505, 0.8996], ["O", 0.5353, 0.7405, 0.8216], ["O", 0.6288, 0.2933, 0.4863], ["Si", 0.0234, 0.837, 0.9181], ["O", 0.8467, 0.4188, 0.6936], ["O", 0.9685, 0.95, 0.473], ["N", 0.8867, 0.6289, 0.7281], ["N", 0.7158, 0.7168, 0.682], ["O", 0.0453, 0.7014, 0.6147], ["O", 0.9403, 0.1222, 0.6701], ["O", 0.766, 0.2472, 0.825], ["O", 0.3701, 0.8963, 0.8105], ["O", 0.2693, 0.8817, 0.7254], ["O", 0.1407, 0.2692, 0.5723], ["O", 0.76, 0.0887, 0.7737], ["O", 0.1862, 0.8314, 0.657], ["O", 0.481, 0.4566, 0.7439], ["N", 0.1095, 0.6055, 0.7638], ["O", 0.0041, 0.0327, 0.5455], ["Si", 0.4062, 0.3113, 0.5419], ["Si", 0.105, 0.0826, 0.7711], ["Si", 0.1294, 0.7968, 0.5378], ["O", 0.1859, 0.844, 0.5788], ["Si", 0.7397, 0.6577, 0.7266], ["Si", 0.9993, 0.6967, 0.7503], ["O", 0.2506, 0.5968, 0.4768], ["O", 0.6357, 0.9183, 0.6453], ["O", 0.5753, 0.3421, 0.607], ["O", 0.837, 0.0304, 0.6055], ["Si", 0.7578, 0.2277, 0.7781], ["N", 0.3319, 0.1191, 0.8183], ["Si", 0.5756, 0.0246, 0.8889], ["N", 0.1532, 0.1609, 0.8672], ["O", 0.5822, 0.5634, 0.8847], ["O", 0.6988, 0.4641, 0.536], ["Si", 0.6472, 0.6008, 0.9254]]}, "definitions": "The barrier for holes is the channel's valence edge less the insulator's, and that for electrons is the insulator's conduction edge less the channel's. By our own rule, the glass's valence edge passes over one filled level for every 20 anions, which in oxides usually puts it 0.2 to 0.7 eV under the highest, and with nitrogen can put it further. Its conduction edge passes over up to as many empty levels that are spread over fewer than ten atoms.", "run_times": ["r²SCAN and HSE06 on the channel's crystal in our DFT code (8 atoms): 322 s on 16 vCPUs (Intel Xeon).", "melt, quench and vibrations of the glass with PET-MAD, 6 runs (118 atoms): 2,823 to 2,901 s each on 4 vCPUs (AMD EPYC).", "r²SCAN relaxation of the glass in our DFT code, 6 runs (118 atoms): 81 to 374 s each on 16 vCPUs (AMD EPYC, Intel Xeon).", "levels of the glass in our DFT code, once with HSE06 and twice with dielectric-dependent PBE0, 6 runs (118 atoms): 159 to 203 s each on 16 vCPUs (AMD EPYC).", "melt and quench of the insulator on the channel with PET-MAD, 10 runs (268 atoms): 621 to 1,804 s each on 16 vCPUs (AMD EPYC, Intel Xeon).", "r²SCAN relaxation of the stack in our DFT code, 10 runs (268 atoms): 190 to 486 s each on 16 vCPUs (AMD EPYC, Intel Xeon)."]}